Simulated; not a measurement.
{"formula": "SrO2", "space_group": "I4/mmm", "property": "infrared spectrum", "method": {"name": "r²SCAN, from the harmonic vibrations at Γ and the Born charges", "program": "dft", "known_error": "In our tests of r²SCAN on 200 measured infrared and Raman lines of 41 crystals, half of the frequencies were within 1.6% and nine in ten within 7%, soft ones worst, but no intensity was compared with a measurement."}, "notes": ["By symmetry, the optical modes are A1g + Eg, seen in Raman spectra alone; and A2u + Eu, seen in infrared spectra alone.", "The lines are at their harmonic, transverse frequencies. Stability away from Γ wasn't calculated. Intensities are areas, averaged over directions and for a mole of the formula as it's written. A relative one has the largest as 100, and is null where symmetry forbids the line. Brackets give the direction of the field that is absorbed. Only the main shares of the kinetic energy are given.", "The remaining notes are on the crystal's structure and ground state.", "A real form can lie above another if it is made at high pressure or temperature. DFT can also misrank two forms, as r²SCAN puts rutile above anatase, and hcp Co above bcc.", "The gap in r²SCAN is typically 20 to 30% too narrow, by our tests."], "values": {"infrared_active_lines": 2, "strongest_line_cm-1": 210, "its_intensity_km_per_mol": 579, "total_intensity_km_per_mol": 848, "highest_polar_longitudinal_frequency_cm-1": 401, "lines": [{"frequency_cm-1": 114, "symmetry": "Eg", "relative_intensity": null, "raman_active": true, "kinetic_energy": "O 100%", "motion": "turns O₂ groups"}, {"frequency_cm-1": 167, "symmetry": "A2u (∥ c)", "relative_intensity": 46, "raman_active": false, "kinetic_energy": "O 73%, Sr 27%", "motion": "shifts O₂ groups"}, {"frequency_cm-1": 210, "symmetry": "Eu (⊥ c)", "relative_intensity": 100, "raman_active": false, "kinetic_energy": "O 73%, Sr 27%", "motion": "shifts O₂ groups"}, {"frequency_cm-1": 928, "symmetry": "A1g", "relative_intensity": null, "raman_active": true, "kinetic_energy": "O 100%", "motion": "stretches O–O"}]}, "structure": {"cell": {"a": 3.538, "c": 6.674}, "sites": [["Sr", "2a", 0, 0, 0], ["O", "4e", 0, 0, 0.3885]], "relaxed_in": "r²SCAN", "starting_structure": "a measured one from the Crystallography Open Database"}, "measured": ["The measured highest Raman-active phonon that isn't an LO mode is 865 cm⁻¹, by Raman scattering (de Waal et al., Journal of Raman Spectroscopy, 1998).", "A measured frequency includes anharmonicity, which a harmonic one leaves out, and a mode that the measurement doesn't see can lie higher."], "ground_state": {"method": "r²SCAN", "program": "dft", "energy_above_hull_meV_per_atom": 9, "magnetic_order": "none"}, "notes_on_the_results": {"notes": ["The Born charges, as means over directions and each element's atoms, are 2.61 for Sr and −1.30 for O.", "The remaining notes are on the crystal's structure and ground state.", "The crystal lies 9 meV per atom above another structure of this formula, one from OQMD in space group C2/c."]}, "run_times": {"this_property": ["r²SCAN DFPT Γ-point phonons, permittivity and Born charges with their ground state (3 atoms, 200 k-points): 13 s on 4 vCPUs (AMD EPYC)."]}}